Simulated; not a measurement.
{"formula": "Re2O7", "space_group": "P2_12_12_1", "property": "relaxed structure and ground state", "method": {"name": "optB88-vdW", "program": "VASP 6.6.1", "in_general": "The crystal is relaxed with density functional theory in VASP, a plane-wave PAW code, using optB88-vdW, a nonlocal van der Waals functional, with spin. DFT starts from a learned potential's guess (PET-MAD or PET-OMat) where that lies near the starting structure, and from the starting structure too where the guess goes far. A few collinear magnetic orders are tried wherever a moment survives, and the relaxation keeps the starting symmetry unless such an order lowers it. All this is at 0 K, for perfectly ordered crystals, without zero-point energy, spin–orbit coupling or a Hubbard U. VASP gives the energies, forces and stresses, and our own optimiser moves the atoms and the cell, with the stress corrected for the finite cutoff."}, "values": {"volume_Å3_per_atom": 14.51, "density_g_per_cm3": 6.16, "formation_energy_eV_per_atom": -1.716, "band_gap_eV": 2.74, "least_direct_gap_eV": 2.76, "magnetic_order": "none"}, "structure": {"cell": {"a": 5.472, "b": 12.531, "c": 15.232}, "sites": [["Re", "4a", 0.0694, 0.2327, 0.1356], ["Re", "4a", 0.0714, 0.4779, 0.8714], ["Re", "4a", 0.1715, 0.0277, 0.8571], ["Re", "4a", 0.1855, 0.778, 0.1355], ["O", "4a", 0.0111, 0.2566, 0.2729], ["O", "4a", 0.018, 0.5061, 0.7367], ["O", "4a", 0.0211, 0.2121, 0.026], ["O", "4a", 0.0151, 0.4454, 0.9788], ["O", "4a", 0.0553, 0.7315, 0.0407], ["O", "4a", 0.0326, 0.9864, 0.9519], ["O", "4a", 0.0519, 0.2922, 0.6549], ["O", "4a", 0.0677, 0.0453, 0.3423], ["O", "4a", 0.2266, 0.0842, 0.6269], ["O", "4a", 0.2344, 0.8355, 0.3615], ["O", "4a", 0.2367, 0.4143, 0.3801], ["O", "4a", 0.2228, 0.625, 0.3392], ["O", "4a", 0.2244, 0.8723, 0.6617], ["O", "4a", 0.2586, 0.3421, 0.1358]], "relaxed_in": "optB88-vdW", "starting_structure": "a measured one from the Crystallography Open Database", "before_relaxation": {"space_group": "P2_12_12_1", "cell": {"a": 5.448, "b": 12.508, "c": 15.196}, "sites": [["Re", "4a", 0.0629, 0.2326, 0.1363], ["Re", "4a", 0.0656, 0.4749, 0.8697], ["Re", "4a", 0.1745, 0.0262, 0.8573], ["Re", "4a", 0.192, 0.7803, 0.1365], ["O", "4a", 0.011, 0.2522, 0.2725], ["O", "4a", 0.013, 0.5006, 0.7349], ["O", "4a", 0.017, 0.2157, 0.0273], ["O", "4a", 0.019, 0.4482, 0.9747], ["O", "4a", 0.033, 0.7372, 0.0437], ["O", "4a", 0.037, 0.9853, 0.9504], ["O", "4a", 0.042, 0.2904, 0.65], ["O", "4a", 0.079, 0.052, 0.3421], ["O", "4a", 0.217, 0.0837, 0.6313], ["O", "4a", 0.231, 0.8386, 0.3622], ["O", "4a", 0.234, 0.4191, 0.3822], ["O", "4a", 0.238, 0.6261, 0.3375], ["O", "4a", 0.245, 0.8753, 0.6628], ["O", "4a", 0.25, 0.3394, 0.1359]]}}, "measured": ["Measured at an unlisted temperature: a = 5.448 Å, b = 12.508 Å and c = 15.196 Å (Krebs et al., Inorganic Chemistry 8, 436, 1969; COD 4343785). The relaxed volume is 0.9% larger. In the measured cell, the relaxed fractional coordinates put every atom within 0.15 Å of its measured place."], "notes_on_the_results": {"notes": ["Relaxed Re₂O₇: space group P2_12_12_1, 72 atoms in the primitive cell, 14.51 Å³ per atom, 6.16 g/cm³", "Neighbours: Re1 and Re2 have 6 O (3 at 1.71 to 1.78 and 3 at 2.10 to 2.15 Å) [ReO₆ octahedron, uneven bonds, angles 77 to 103°]. Re3 and Re4 have 4 O at 1.71 to 1.80 Å [ReO₄ tetrahedron, angles 106 to 113°]. O1, O2, O9, O10, O12 and O13 have 2 Re (1 at 1.78 to 1.80 and 1 at 2.10 to 2.15 Å) (144 to 152° apart). O3, O4, O5, O6, O7, O8, O11 and O14 have 1 Re at 1.71 to 1.72 Å. The shortest Re–Re distance is 3.71 Å.", "The strongest bonds, judged by their lengths, form layers, and the shortest contact between those is O–O at 2.90 Å.", "Formation energy: −1.716 eV per atom, from hcp Re (space group P6_3/mmc) and O₂ molecules.", "Magnetism: no moments survive from a start with parallel spins.", "Band gap (optB88-vdW): 2.74 eV, indirect, from Γ to the zone-boundary point k = (0, 0.5, 0). At their nearest, the two edges' k-points lie 0.25 Å⁻¹ apart. The least direct gap is 2.76 eV, at Γ. Here k is in the reciprocal axes of the conventional cell."]}, "run_times": {"this_calculation": ["The learned potential PET-MAD, first guess at the structure, which DFT may not use (72 atoms): 17 s on 4 vCPUs (Intel Xeon).", "VASP, optB88-vdW single point (72 atoms, 6 k-points, spin-polarised, light settings): 74 min on 32 vCPUs (AMD EPYC).", "The learned potential PET-OMat, finite-difference Hessian to precondition DFT's relaxation, 2 runs (72 atoms): 23 to 24 s each on 4 vCPUs (Intel Xeon).", "VASP, optB88-vdW relaxation, 2 runs (72 atoms): 2.5 h (20 k-points, 5 steps) and 3.2 h (6 k-points, 9 steps) on 32 vCPUs (Intel Xeon).", "VASP, optB88-vdW single point with band energies (72 atoms, 12 k-points, bands at 54 k-points): 1.7 h on 32 vCPUs (Intel Xeon).", "Together these used 276 vCPU-hours."]}}